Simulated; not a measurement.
{"step": "CCHCHCHC* → CHCHCHC* + C*", "face": "Al₃Sc(111)", "about": "Part of a network of reactions for the thermal atomic layer deposition of Al3Sc on itself. The slab was cut from the crystal at rev-vdW-DF2's lattice (a = 4.094 Å), and is 7.3 Å thick, with its lowest 50% of atoms held and Al and Sc outermost. In rev-vdW-DF2 it had the lowest surface energy of 9 endings of 5 low-index faces that aren't polar, each in its smallest cell, at chemical potentials midway between those of the film's equilibria with its two neighbouring solids. In rev-vdW-DF2's tests of this slab with Cl, CO and an adatom, a finer k-mesh than the energies' moved an energy of adsorption by up to 0.03 eV (2.3%), a wider cell (where the site was the same) by 0.04 eV (2.8%), and more held layers by 0.11 eV (7.6%), where the percentages are of those energies' mean size.", "method": "Plane-wave PAW DFT in our DFT code. rev-vdW-DF2 made the structures and vibrations, from starts that learned potentials proposed, and r²SCAN+rVV10, optB88-vdW and RPBE are single points on those structures. optB88-vdW is close kin to rev-vdW-DF2, so their agreement shows little, and RPBE has no dispersion, so it binds large fragments too weakly. A star marks what is adsorbed. Each fragment is alone in its cell on a clean face, where a film that grows is crowded and rough. Energies are electronic, with no zero-point energy unless they say so. The slab is Al48Sc16, with its lowest 32 atoms held, in a cell of 1.16 nm² by 25 Å, with a dipole correction. Its k-mesh is 2×2 shifted for structures and 3×3 shifted for energies, which are extrapolated from a Gaussian smearing of 0.2 eV. Each energy had a search for lower electronic states. rev-vdW-DF2's also tested for a magnet, and the other methods have spin only where it found one. Wavenumbers are with the slab held still, so by the reduced mass the stretch of a bond to one of its atoms is too low, by up to about half where that atom is much the lighter. Reactants and products are each at their lowest found, and apart, from runs that aren't among those timed here. Atoms count as bonded within 1.22 times the sum of their covalent radii plus 0.1 Å, and hollows of different stacking aren't told apart.", "search": "The learned potential PET-MAD began 18 scans and 40 guesses with the bonds half made, and refined the lowest, which it also tried at 24 other places. Another learned potential climbed from 32 copies of the lowest tops. DFT tried 1 of the lowest paths, and a lower one may exist. Moves between sites and conformers are taken to be faster than the step. One calculator jumped between all these structures, which is the likely cause of any warning on its trajectory's energy.", "known_errors": ["Against 15 barriers of small molecules on Ru, Rh, Ir and NiAl, derived from measurements (three are those of functionals that match molecular beams, one of them RPBE), the mean absolute error was 0.41 eV (46% of the mean size) in rev-vdW-DF2, 0.50 (55%) in r²SCAN+rVV10, 0.35 (39%) in optB88-vdW and 0.16 (18%) in RPBE. On average rev-vdW-DF2 put the 7 from the gas 0.56 eV (77%) too low, the 5 splittings on the surface 0.29 eV (31%) too low and the 3 recombinations 0.28 eV (22%) too high. In rev-vdW-DF2, 29 differences between them of over 0.2 eV (0.87 on average) were 58% off, and 86% had the right sign. So rev-vdW-DF2 missed our pass mark (0.2 eV and 25%, with differences under 50% off and 85% right in sign). RPBE met it. Trends between faces are barely tested. No measured case had a halogen, a precursor or a large ligand, or was on Mo or a silicide.", "A random 162 steps were searched again on PET-MAD alone, about three times as hard and from another seed. In rev-vdW-DF2 its top was over 0.1 eV lower (about 14% of a typical barrier) in 24, and that much higher in 11. Only 10 of the lower ones were converged saddles that lead to the products, and those were at most 0.5 eV lower.", "As a test of the program alone, VASP made r²SCAN+rVV10 single points on the same structures for 1099 steps of smaller fragments without spin. Its barriers differed from our DFT code's by a mean 0.004 eV (0.6% of their mean size), and by at most 0.03."], "outcome": "The top is a saddle that was converged on DFT's forces, with a negative curvature along its mode. DFT relaxations from its two sides gave the structures before and after it. Those could stop at 0.05 eV/Å, so either may be a shelf and no true minimum.", "top_above_the_reactants_eV": {"rev-vdW-DF2": 1.29, "r²SCAN+rVV10": 1.24, "optB88-vdW": 1.25, "RPBE": 1.53, "range": "0.29 eV, 22% of their mean size (0.05 eV without RPBE)"}, "reaction_energy_eV": {"rev-vdW-DF2": -0.42, "r²SCAN+rVV10": -0.47, "optB88-vdW": -0.42, "RPBE": 0.0, "range": "0.47 eV, 144% of their mean size (0.05 eV without RPBE)", "signs": "too near zero to tell"}, "rates": {"about": "By transition-state theory, at kT/h over the highest in free energy of the top and the two sides, with no tunnelling, diffusion or count of equivalent paths. Where two fragments meet, a constant is per site, and is to be multiplied by both coverages. The adsorbate's atoms vibrate harmonically on a rigid slab, with imaginary modes and those under 50 cm⁻¹ raised to that, which understates the entropy of what is loosely bound.", "°C": [200, 300, 400], "forward": {"rev-vdW-DF2_zero_point_change_to_the_top_eV": -0.08, "rev-vdW-DF2_prefactor_over_the_top_at_300_°C_per_s": "4.9e+12", "log10_rate_constant_per_s": {"rev-vdW-DF2": [-0.2, 2.1, 3.7], "r²SCAN+rVV10": [0.4, 2.5, 4.1], "optB88-vdW": [0.2, 2.4, 4.0], "RPBE": [-2.8, 0.0, 1.9], "range": [3.2, 2.5, 2.2], "range_without_RPBE": [0.6, 0.4, 0.4]}}, "backward": {"rev-vdW-DF2_zero_point_change_to_the_top_eV": -0.04, "rev-vdW-DF2_prefactor_over_the_top_at_300_°C_per_s": "1.5e+13", "log10_rate_constant_per_s": {"rev-vdW-DF2": [-4.6, -1.5, 0.7], "r²SCAN+rVV10": [-4.6, -1.5, 0.7], "optB88-vdW": [-4.4, -1.3, 0.9], "RPBE": [-2.8, 0.1, 2.0], "range": [1.8, 1.6, 1.3], "range_without_RPBE": [0.2, 0.2, 0.2]}}}, "in_rev-vdW-DF2": {"apart": {"CCHCHCHC*": "C to 2 Al and 1 Sc (×2)", "C*": "C to 4 Al and 2 Sc", "CHCHCHC*": "C to 2 Al and 1 Sc (×2); C to 1 Sc (×2)"}, "along_the_path": {"before": {"eV_against_the_top_on_the_structures_mesh": -0.85, "parting_C1–C2_Å": 1.47, "bonded": "C to 3 Al; C to 2 Al and 1 Sc"}, "top": {"eV_against_the_top_on_the_structures_mesh": 0.0, "parting_C1–C2_Å": 2.06, "bonded": "C to 3 Al and 2 Sc; C to 1 Al and 1 Sc; C to 2 Al and 1 Sc"}, "after": {"eV_against_the_top_on_the_structures_mesh": -1.4, "parting_C1–C2_Å": 3.67, "bonded": "C to 3 Al and 2 Sc; C to 2 Al and 1 Sc (×2); H to 1 Sc"}}, "at_the_top": {"bonds_to_the_slab_Å": {"C1–Al(s)": [1.94, 1.94, 2.1], "C1–Sc(s)": [2.6, 2.67], "C2–Al(s)": [2.04], "C2–Sc(s)": [2.52], "C8–Al(s)": [2.02, 2.03], "C8–Sc(s)": [2.14]}, "own_bonds_Å": {"C2–H3": 1.1, "C2–C4": 1.43, "C4–H5": 1.09, "C4–C6": 1.39, "C6–H7": 1.1, "C6–C8": 1.42}, "bader_charge_e": -4.57, "bader_charges_e": {"C1": -2.22, "C2": -0.69, "H3": -0.01, "C4": -0.04, "H5": 0.02, "C6": -0.02, "H7": 0.03, "C8": -1.65}, "work_function_eV": {"clean": 4.43, "with_it": 4.22}, "d_band_centre_of_the_bonded_atoms_when_clean_eV": 1.94, "largest_move_of_a_slab_atom_Å": 0.59, "wavenumbers_cm-1": "311i 136 185 266 315 354 382 413 504 535 667 711 749 855 895 1014 1120 1156 1168 1372 1395 2905 2995 3043", "structure_Å": "C1 0.00 0.00 0.17; C2 -0.87 -1.35 1.47; H3 -1.74 -0.74 1.79; C4 -0.13 -1.86 2.58; H5 -0.43 -1.61 3.60; C6 0.95 -2.72 2.37; H7 1.40 -3.21 3.25; C8 1.47 -2.97 1.08; Sc(s) 0.09 -0.40 -2.39; Sc(s) 0.14 2.64 -0.16; Al(s) 0.14 -2.07 -0.15; Al(s) -1.77 0.63 -0.32; Al(s) 1.89 0.40 -0.01; Sc(s) -2.71 -2.14 -0.06; Sc(s) 3.07 -2.29 -0.16; Al(s) 1.52 -4.75 0.11"}}, "doubts": ["Some of these results are doubtful; see the notes after them."], "notes_on_the_results": {"doubts": ["C* has an atom of C sunk below the slab's outer ones, and lies 0.60 eV in rev-vdW-DF2 under its lowest pose without that. Sites under a face weren't sought, so another face's or fragment's may have been missed."]}, "run_times": ["a search for a fragment's poses with the learned potential PET-MAD (72 atoms): 667 s on 16 vCPUs (AMD EPYC).", "a search for a step's saddles with the learned potential PET-MAD (72 atoms): 547 s on 16 vCPUs (AMD EPYC).", "rev-vdW-DF2 search for a saddle and its ends in our DFT code, with the learned potential PET-MAD choosing the steps (72 atoms): 475 s on 16 vCPUs (AMD EPYC).", "rev-vdW-DF2 relaxation of a slab in our DFT code (64 atoms): 17 s on 16 vCPUs (AMD EPYC).", "rev-vdW-DF2 single point on a slab in our DFT code, with a search for lower electronic states, 3 runs (64 to 72 atoms): 14 to 272 s each on 16 vCPUs (AMD EPYC).", "r²SCAN+rVV10 single point on a slab in our DFT code, with a search for lower electronic states, 2 runs (64 to 72 atoms): 59 to 126 s each on 16 vCPUs (AMD EPYC).", "optB88-vdW single point on a slab in our DFT code, with a search for lower electronic states, 2 runs (64 to 72 atoms): 23 to 36 s each on 16 vCPUs (AMD EPYC).", "RPBE single point on a slab in our DFT code, with a search for lower electronic states, 2 runs (64 to 72 atoms): 12 to 29 s each on 16 vCPUs (AMD EPYC).", "searches for saddles and their ends with a learned potential, and not DFT (72 atoms): 10 s on one shared H100.", "rev-vdW-DF2 force constants of an adsorbate by finite differences in our DFT code, 2 runs (72 atoms): 277 to 328 s each on 16 vCPUs (AMD EPYC)."]}